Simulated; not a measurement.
{"formula": "MgZn2(AsO4)2", "space_group": "P2_1/c", "property": "point defect", "of": {"defect": "Zn vacancy"}, "method": {"name": "r²SCAN supercell at one k-point, searched from several starting structures in PBEsol, corrected for its size, and set against HSE06's band edges", "program": "VASP 6.6.1, with our DFT code for the band edges and the permittivity, and pydefect 0.10.1 for the correction", "known_error": "This sort of defect wasn't checked systematically, but donors' levels deeper than 0.1 eV were 0.4 eV from measured ones on average, and anion vacancies' 0.6 eV, and localised holes were up to 0.8 eV too deep; formation energies were 0.5 eV off for Schottky and Frenkel pairs, nearly all in halides, and a like calculation of neutral oxygen vacancies was 0.8 eV off."}, "notes": ["Charges from +2 to −2 were calculated, in a supercell of 78 atoms whose images lie 9.9 Å apart. There, at one mean-value k-point, away from Γ, VASP relaxed 52 defect structures with PBEsol, and then, with r²SCAN, the best at each charge that the defect held. A relaxation stops, often at its first step in the second functional, once it is predicted to gain under 4 meV more in the first or 8 meV in the second, and that gain is counted. One that runs out of steps may have up to 50 meV left. The size correction (after Kumagai and Oba) uses a static permittivity of 6.4 to 8.3 by axis.", "At a charge of 0 or above, the vacancy's holes can bond the anions around it in many ways. So further starting structures brought those anions together, or moved one towards the empty site. The most promising new structures, if any, were also relaxed in r²SCAN, and count where it finds them clearly lower. A still lower one isn't ruled out.", "The remaining notes are on the crystal's structure and ground state.", "The gap in r²SCAN is typically 20 to 30% too narrow, by our tests."], "caution": "Some of these results are doubtful; see the notes after them.", "structure": {"cell": {"a": 5.296, "b": 8.401, "c": 8.871, "beta": 119.76}, "sites": [["Mg", "2a", 0, 0, 0], ["Zn", "4e", 0.0175, 0.1388, 0.6127], ["As", "4e", 0.3536, 0.6939, 0.3062], ["O", "4e", 0.1762, 0.6278, 0.7436], ["O", "4e", 0.2132, 0.5668, 0.1357], ["O", "4e", 0.2753, 0.6365, 0.4595], ["O", "4e", 0.2847, 0.1982, 0.1155]], "relaxed_in": "r²SCAN", "starting_structure": "a calculated one from the Materials Project"}, "values": {"host_band_gap_eV": 4.89, "stable_charges": [2, 1, 0, -1, -2], "further_charges_may_be_stable": true, "transition_levels": [{"charges": "+2/+1", "above_valence_band_eV": 0.92, "below_conduction_band_eV": 3.97}, {"charges": "+1/0", "above_valence_band_eV": 1.03, "below_conduction_band_eV": 3.86}, {"charges": "0/-1", "above_valence_band_eV": null, "below_conduction_band_eV": null}, {"charges": "-1/-2", "above_valence_band_eV": 2.32, "below_conduction_band_eV": 2.57, "kind": "hole localised at the defect"}], "formation_energy_with_fermi_level_at_valence_band_top_eV": {"+2": 2.18, "+1": 3.1, "0": 4.13, "-1": 5.39, "-2": 7.72}, "formation_energy_with_fermi_level_in_mid_gap_eV": 2.83, "growth_for_these_energies": {"favours_the_defect": "most", "chemical_potentials_from_elements_at_0_K_eV": {"Zn": -2.44}, "in_equilibrium_with": ["O₂ gas at 1000 K and 1 bar", "solid MgAs₂O₆ (structure by analogy)"]}, "opposite_growth": {"chemical_potentials_from_elements_at_0_K_eV": {"Zn": -1.6}, "in_equilibrium_with": ["solid Mg₃(AsO₄)₂ from the Materials Project", "solid ZnO from the Materials Project", "solid Zn₃As₂O₆ from the Materials Project"], "adds_to_formation_energy_eV": 0.84}, "unpaired_electrons": {"+2": 0, "+1": 1, "0": 0, "-1": 1, "-2": 0}, "capture_of_a_carrier": {"charge_before": -1, "captures": "electron", "zero_phonon_line_eV": 2.57, "relaxation_energy_eV": 1.34, "mean_phonon_energy_meV": 65, "huang_rhys_factor": 20.4, "classical_barrier_to_nonradiative_capture_eV": 0.28, "emission_peak_if_radiative_eV": 1.23, "emission_width_at_300_K_eV": 0.75}}, "ground_state": {"method": "r²SCAN", "program": "our DFT code", "energy_above_hull_meV_per_atom": 0, "magnetic_order": "none"}, "notes_on_the_results": {"notes": ["Aligned by the mean electrostatic potential, HSE06's valence-band top lies 0.90 eV below r²SCAN's, and its conduction-band bottom 0.44 eV above r²SCAN's, whose gap is 3.55 eV with the supercell's settings. Unless it is said below, a deep level stays put while those edges move, so its depth changes by that edge's shift.", "The level (0/−1) isn't settled, since if the localised hole comes out too deep, it comes out too near the valence band. The crossing (0/−2) doesn't depend on that, and lies 1.79 eV above the valence-band top. At the level (−1/−2) the hole is localised on a single O (one with 1 As and 1 Mg neighbours). Its energy is taken from the orbital that it empties, in the distorted cell with that orbital filled, since r²SCAN would spread it out, and moves with the valence-band top from r²SCAN to HSE06.", "At a charge of −2, its 5 nearest O (at first 1.96 to 2.32 Å away) move by up to 0.2 Å outwards. At a charge of 0, one O atom nearby moves 1.4 Å, and then has 1 O at 1.50 Å and 1 As at 1.79 Å, while one other O atom moves 1.3 Å towards the site. At a charge of +1, with one unpaired electron and 69% of the atoms' spin on one O, one O atom nearby moves 2.1 Å, and then has 1 O at 1.35 Å, while one other O atom moves 1.9 Å towards the site. At a charge of +2, one O atom nearby moves 2.2 Å, into the empty site, and then has 2 O at 1.40 to 1.51 Å, while one other O atom moves 1.9 Å towards the site. At a charge of −1 the defect has the localised hole. 85% of its orbital is on one O. The O's bond to As, of 1.66 Å, lengthens by 0.10 Å, and its bond to Mg, of 2.04 Å, lengthens by 0.31 Å.", "At a charge of −1 the defect can capture an electron from the conduction-band bottom, which frees 2.57 eV. The atoms then move, by 2.7 amu^½ Å in mass-weighted distance, and give 1.34 eV to phonons, so the emission peaks at 1.23 eV. Of that relaxation, 0.38 eV is the correction for the cell's size, mostly for the ions' polarisation beyond it. The motion and its forces are only those within the cell. By the forces that set off that motion, the phonons' mean energy is 65 meV, and so the Huang–Rhys factor is 20. That makes the band 0.70 eV wide at half its height in the cold, and 0.75 eV at 300 K. The two states' parabolas cross 0.28 eV up, which is the classical barrier to capture without light. Any error in HSE06's gap passes into these energies. Stiff modes rule the phonons' mean energy, so the Huang–Rhys factor is a lower bound. In our tests in GaN, this method's emission peaks were 0.15 to 0.9 eV too low.", "With the Fermi level at the valence-band top, Mg on Zn's site and a distant vacancy of Mg together cost 1.6 eV less, so there this vacancy may turn into such a pair. By this method a hole also traps itself in the perfect crystal, by 0.83 eV, so no more than the rest of its depth binds it to the defect.", "These numbers aren't settled, and are only for information. Counted from the valence-band top, the runs put the level (0/−1) at 1.27 eV.", "O₂ is taken as no richer than at 1000 K and 1 bar, and all else is at 0 K. With the Fermi level less than 1.03 eV below the conduction-band bottom its energy is below zero, so it would form until it had pushed the Fermi level back.", "By this method, the last hole at a charge of +2 is bound hardly more deeply, if at all, than one that traps itself in the perfect crystal, which gains 0.83 eV with its self-interaction avoided. So it may belong or pass to the host, and that charge may not be stable. The charges +1 and 0 are stable by 0.12 eV at most, which is within this method's error, so they may not all be stable. Only the nearest neighbours are listed, so longer bonds may be left out. HSE06 often makes so wide a gap too narrow, by a few tenths of an eV or, in the widest, by over 2 eV, so levels may lie further from one edge or both than is given, and one just inside the true gap may be missed. The edges' error also passes into the formation energies of charged states, and of those with a shallow or localised carrier."]}, "run_times": {"this_property": ["Our DFT code, r²SCAN single point (26 atoms, 36 k-points): 28 s on 4 vCPUs (Intel Xeon).", "Our DFT code, HSE06 single point with band energies (26 atoms, 20 k-points, bands at 4 k-points): 2.4 min on 16 vCPUs (Intel Xeon).", "Our DFT code, r²SCAN single point with band energies (26 atoms, 60 k-points, bands at 4 k-points): 6 s on 16 vCPUs (AMD EPYC).", "Our DFT code, r²SCAN DFPT Γ-point phonons, permittivity and Born charges with their ground state (26 atoms, 36 k-points, further k-points of its own for the field's response): 1.9 min on 16 vCPUs (Intel Xeon).", "pydefect, finite-size charge corrections, 48 runs: 2 to 4 s each on 4 vCPUs (AMD EPYC), summing to 2.1 min.", "Its runs, timed or not, include those on the perfect crystal, and any on an element, but not those behind its hull of competing phases."]}}